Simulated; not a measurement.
{"formula": "Ba3Si2As4", "space_group": "C2/c", "property": "point defect", "of": {"defect": "S on As's site", "site": ["As", "8f", 0.2394, 0.4276, 0.2545]}, "method": {"name": "r²SCAN+rVV10 supercell at one k-point, searched from several starting structures in PBEsol, corrected for its size, and set against HSE06's band edges", "program": "VASP 6.6.1, with our DFT code for the band edges and the permittivity, and pydefect 0.10.1 for the correction", "known_error": "Twenty donors' levels were 0.15 eV from measured ones on average, but the seven deeper than 0.1 eV were 0.4 off and the worst 1.4; formation energies were 0.5 eV off for Schottky and Frenkel pairs, nearly all in halides, and a like calculation of neutral oxygen vacancies was 0.8 eV off."}, "notes": ["Charges from +1 to −1 were calculated, in a supercell of 54 atoms whose images lie 10.9 Å apart. There, at one mean-value k-point, away from Γ, VASP relaxed eleven defect structures with PBEsol, and then, with r²SCAN+rVV10, the best at each charge that the defect held. A relaxation stops, often at its first step in the second functional, once it is predicted to gain under 4 meV more in the first or 8 meV in the second, and that gain is counted. One that runs out of steps may have up to 50 meV left. The size correction (after Kumagai and Oba) uses a static permittivity of 16 to 21 by axis. Of two sites it is on the one that is lowest at a charge of +1, by 0.44 eV in PBEsol. Its other charges were started only there, and on another site its levels may differ.", "Only the nearest neighbours are listed, so longer bonds may be left out."], "caution": "The crystal's structure or ground state is in some doubt; see the notes after the results.", "values": {"host_band_gap_eV": 1.32, "stable_charges": [1, 0], "transition_levels": [{"charges": "+1/0", "above_valence_band_eV": 1.31, "below_conduction_band_eV": 0.02, "kind": "shallow donor"}], "formation_energy_with_fermi_level_at_valence_band_top_eV": {"+1": -0.12, "0": 1.19, "-1": 2.97}, "formation_energy_with_fermi_level_in_mid_gap_eV": 0.55, "growth_for_these_energies": {"favours_the_defect": "most", "chemical_potentials_from_elements_at_0_K_eV": {"S": -2.52, "As": -0.47}, "in_equilibrium_with": ["elemental Si", "solid BaS from the Materials Project", "solid Ba₃Si₄As₆ (structure by analogy)"]}}, "structure": {"cell": {"a": 9.566, "b": 17.481, "c": 7.718, "beta": 122.58}, "sites": [["Ba", "4e", 0, 0.0565, 0.25], ["Ba", "4e", 0, 0.5659, 0.25], ["Ba", "4e", 0, 0.8097, 0.25], ["Si", "8f", 0.148, 0.3186, 0.3435], ["As", "8f", 0.2394, 0.4276, 0.2545], ["As", "8f", 0.2455, 0.198, 0.2945]], "relaxed_in": "r²SCAN+rVV10", "starting_structure": "a measured one from the Crystallography Open Database"}, "ground_state": {"method": "r²SCAN+rVV10", "program": "our DFT code", "energy_above_hull_meV_per_atom": 0, "magnetic_order": "none"}, "notes_on_the_results": {"notes": ["Aligned by the mean electrostatic potential, HSE06's valence-band top lies 0.21 eV below r²SCAN+rVV10's, and its conduction-band bottom 0.15 eV above r²SCAN+rVV10's, whose gap is 0.97 eV with the supercell's settings. Unless it is said below, a deep level stays put while those edges move, so its depth changes by that edge's shift.", "The level (+1/0) is shallow: no deeper state of its electron was found by a search that began in PBEsol, and a hydrogen-like model with a calculated band mass of 0.4 free-electron masses binds it by roughly 0.017 eV. No negative state was found to be stable in the gap (though the crossing (+1/−1) lies only 0.22 eV inside the conduction band).", "At a charge of +1, it has 1 Si at 2.23 Å, where As had 1 Si at 2.35 Å.", "At a charge of −1 it or the atoms near it can rearrange, but the best such structure that was found misses being stable by 0.46 eV where it comes nearest: it has 5 Ba at 2.96 to 3.27 Å and 1 Si at 3.27 Å, where As had 1 Si at 2.35 Å and 2 Ba at 3.26 Å, and lies 0.7 Å off the site.", "At a charge of −1 the extra electrons spread widely from each of the search's usual starting structures that settled in PBEsol, whose conduction band lies too low. So three distorted starting structures were relaxed again at a k-point where that band lies 0.11 eV higher. The lowest structure that kept those electrons localised was relaxed in r²SCAN+rVV10 at the usual k-point, and kept them there too.", "With the Fermi level less than 0.12 eV above the valence-band top its energy is below zero, so it would form until it had pushed the Fermi level back.", "The remaining notes are on the crystal's structure and ground state.", "At its size, the gap in r²SCAN+rVV10 is typically 20 to 40% too narrow, by our tests, and can be under half the real one."]}, "run_times": {"this_property": ["Our DFT code, r²SCAN single point (18 atoms, 3×3×3 k-mesh): 14 s on 4 vCPUs (AMD EPYC).", "Our DFT code, r²SCAN single point (18 atoms, 80 k-points): 10 s on 16 vCPUs (AMD EPYC).", "Our DFT code, r²SCAN single point with band energies, 4 runs (18 atoms, 3×3×3 k-mesh): from 8 s (bands at 15 k-points) to 19 s (bands at 71 k-points) on 16 vCPUs (AMD EPYC), summing to 46 s.", "Our DFT code, r²SCAN single point with band energies (18 atoms, 36 k-points, bands at 4 k-points): 11 s on 4 vCPUs (AMD EPYC 9R45).", "Our DFT code, HSE06 single point with band energies (18 atoms, 36 k-points, bands at 4 k-points): 2.5 min on 32 vCPUs (AMD EPYC).", "Our DFT code, r²SCAN DFPT Γ-point phonons, permittivity and Born charges with their ground state (18 atoms, 48 k-points, further k-points of its own for the field's response): 9 s on one H100 GPU.", "pydefect, finite-size charge corrections, 11 runs: 2 s each on 4 vCPUs (AMD EPYC), summing to 22 s.", "Its runs, timed or not, include those on the perfect crystal, and any on an element, but not those behind its hull of competing phases."]}}